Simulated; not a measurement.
{"formula": "Sc2Cr4Si3C3", "space_group": "C2/c", "property": "magnetic ground state among collinear orders", "method": {"name": "r²SCAN", "program": "dft", "known_error": "On metals of V to Ni other than oxides and halides in our tests, it told rightly whether a magnet has a net moment or is an antiferromagnet in 82 of 96, made strong magnets' net moments 14% too large on average, and gave moments to 13 of 22 that have no magnetic order. Its competing phases and elements may have used any of our builds. Put on one zero, their energies agreed within 0.13 meV per atom in nine of ten, but about one magnetic run in fifty ended in another state."}, "notes": ["The moments are spins alone, and a site's is that within a sphere whose radius is about 0.4 of its atom's shortest bond.", "A label such as Cr1 counts that element's sites, in the structure's order.", "Plain r²SCAN's moments in the antiferromagnetic metals that we tested were about right where the measured ones are large, but 1 to 2 μB too high where those are about 2 μB or less. Plain r²SCAN also gives moments, small or large, to many metals that have no magnetic order."], "caution": "Some of these results are doubtful; see the notes after them.", "structure": {"cell": {"a": 8.883, "b": 5.14, "c": 12.821, "beta": 103.63}, "sites": [["Sc", "8f", 0.0412, 0.0805, 0.8851], ["Cr", "8f", 0.1101, 0.4075, 0.0808], ["Cr", "8f", 0.2272, 0.4209, 0.4193], ["Si", "4e", 0, 0.4292, 0.25], ["Si", "8f", 0.2425, 0.1567, 0.2502], ["C", "4c", 0.25, 0.25, 0], ["C", "8f", 0.0869, 0.2603, 0.5001]], "relaxed_in": "r²SCAN", "starting_structure": "a calculated one from the Open Quantum Materials Database"}, "values": {"magnetic_order": "antiferromagnetic", "kind_of_order_is_decided_in_this_method": true, "net_moment_μB_per_formula_unit": 0.0, "site_moments_μB": {"Cr1": [1.28, -1.28], "Cr2": [1.28, -1.28]}, "list_of_orders": [{"order": "the ground state's order (spins opposed in all of the Cr1–Cr1 pairs at 2.62 Å, all of the Cr2–Cr2 pairs at 2.62 Å and all of the Cr1–Cr2 pairs at 4.22 Å)", "energy_meV_per_magnetic_atom": -66}, {"order": "spins opposed in none of the Cr1–Cr1 pairs at 2.62 Å, all of the Cr2–Cr2 pairs at 2.62 Å and all of the Cr1–Cr2 pairs at 4.22 Å (0.9 μB on Cr)", "energy_meV_per_magnetic_atom": -30}, {"order": "spins opposed in all of the Cr1–Cr1 pairs at 2.62 Å, all of the Cr2–Cr2 pairs at 2.62 Å and none of the Cr1–Cr2 pairs at 4.22 Å (1.0 μB on Cr)", "energy_meV_per_magnetic_atom": -23}, {"order": "parallel spins (0.5 μB on Cr)", "energy_meV_per_magnetic_atom": 0}]}, "ground_state": {"method": "r²SCAN", "program": "dft", "energy_above_hull_meV_per_atom": 0}, "notes_on_the_results": {"notes": ["By their coarse meshes of k-points, the list's energies can be several meV off.", "Spins are opposed in all of the Cr1–Cr1 pairs at 2.67 Å and in all of the Cr2–Cr2 pairs at 2.67 Å. The spins form alternating (001) layers, 2.0 to 4.2 Å apart.", "This is the lowest state found from 58 collinear starts. The list's distances and energies, per Cr, are from rougher runs with fewer k-points, on the structure relaxed from parallel spins. With the two compared states relaxed and with the full k-points, this state lies 83 meV per Cr below parallel spins. The list leaves out further states, from −21 up."]}}